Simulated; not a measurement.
{"formula": "Ba2LuBiO6", "space_group": "R-3", "property": "relaxed structure and formation energy", "method": {"name": "r²SCAN", "program": "dft", "known_error": "On oxides and halides in our tests, it missed measured formation enthalpies by 0.07 eV per atom and volumes by 1% on average. Its competing phases and elements may have used one too. Put on one zero, their energies agreed within 0.13 meV per atom in nine of ten, but about one magnetic run in fifty ended in another state."}, "notes": ["A learned potential took the relaxation's first steps, and DFT finished it. No distortion of lower symmetry was looked for, except any that an order of spins or orbitals brings, so the crystal may be unstable against one.", "The values with spin–orbit coupling rest on a further run, with no atom moved. All the others leave it out. In our tests on four compounds of Pb, formation energies lay 0.12 eV per atom below measured enthalpies on average without the coupling, and 0.03 below with it.", "The hull is built from a list of measured and predicted phases of these elements, in the same method. Most of those were relaxed by a learned potential and then loosely by DFT, which in a few left the potential's cell as it was.", "Without spin–orbit coupling, which lowers free atoms of Tl, Pb, Bi and Po, the cohesive energy is too high.", "The formation energy is relative to bcc Ba, hcp Lu (ferromagnetic in r²SCAN, unlike the real metal; the moments lower that metal by about 25 meV per Lu atom), rhombohedral Bi and O₂ molecules.", "The gap in r²SCAN is typically 20 to 30% too narrow, by our tests."], "structure": {"cell": {"a": 6.038, "c": 14.723}, "sites": [["Ba", "6c", 0, 0, 0.2502], ["Lu", "3a", 0, 0, 0], ["Bi", "3b", 0, 0, 0.5], ["O", "18f", 0.007, 0.4683, 0.2486]], "relaxed_in": "r²SCAN", "before_relaxation": {"source": "a calculated one from the Materials Project", "space_group": "R-3", "cell": {"a": 6.094, "c": 14.914}, "sites": [["Ba", "6c", 0, 0, 0.2508], ["Lu", "3a", 0, 0, 0], ["Bi", "3b", 0, 0, 0.5], ["O", "18f", 0.0042, 0.4849, 0.2494]]}}, "values": {"formation_energy_eV_per_atom": -2.677, "energy_above_hull_meV_per_atom": 0, "cohesive_energy_eV_per_atom": 5.45, "band_gap_eV": 2.28, "gap_is_direct": false, "least_direct_gap_eV": 2.51, "density_g_per_cm3": 8.09, "volume_Å3_per_atom": 15.5, "magnetic_order": "none", "formation_energy_with_spin_orbit_eV_per_atom": -2.629, "band_gap_with_spin_orbit_eV": 2.19, "least_direct_gap_with_spin_orbit_eV": 2.4, "dimensions_of_bonding": 3, "is_polar": false, "nearest_neighbours_Å": {"Bi–O": 2.1, "Lu–O": 2.18, "Ba–O": 2.81}, "neighbours": {"Ba": "12 O at 2.81 to 3.23 Å [BaO₁₂ cuboctahedron]", "Lu": "6 O at 2.18 Å [LuO₆ octahedron]", "Bi": "6 O at 2.10 Å [BiO₆ octahedron]", "O": "1 Bi at 2.10 Å, 1 Lu at 2.18 Å and 4 Ba at 2.81 to 3.23 Å"}, "shortest_distances_of_other_pairs_Å": {"Ba–Bi": 3.68, "Ba–Lu": 3.68}, "lowest_mixture_of_other_formulas": [{"formula": "Ba4Bi2O9", "space_group": "P-1", "share_of_atoms": 0.75, "formation_energy_eV_per_atom": -2.152, "structure_is_by_analogy": true}, {"formula": "Lu2O3", "space_group": "Ia-3", "share_of_atoms": 0.25, "formation_energy_eV_per_atom": -3.86, "structure_is_from": "the Materials Project"}], "energy_above_that_mixture_meV_per_atom": -98}, "notes_on_the_results": {"notes": ["Through its 12 O, Ba shares faces with 6 Ba, 4 Lu and 4 Bi, and corners with 12 Ba. Through its 6 O, Lu shares faces with 8 Ba, and corners with 6 Bi. Through its 6 O, Bi shares faces with 8 Ba, and corners with 6 Lu.", "Another structure of this formula, one built by analogy with a form of Ba₂TbBiO₆, in space group C2/m, is level with the crystal, and has nearly the same volume.", "The relaxed crystal is itself among the listed phases, one from the Materials Project, and the Materials Project or the COD lists a sample in its space group.", "No moments survive from a start with parallel spins.", "The band gap is indirect, from the zone-boundary point k = (0.5, 0, 0.5) to Γ. The least direct gap lies at Γ. Here k is in the reciprocal axes of the conventional cell."]}, "run_times": {"relaxation_and_ground_state": ["r²SCAN single point, 3 runs (10 atoms): from 4 s (50 k-points) to 18 s (4×4×4 k-mesh, spin-polarised) on 4 vCPUs, summing to 29 s.", "r²SCAN relaxation (10 atoms, 4×4×4 k-mesh, 5 steps): 8 s on 4 vCPUs (AMD EPYC 9R45).", "r²SCAN single point with band energies (10 atoms, 4×4×4 k-mesh, bands at 80 k-points): 3 s on one H100 GPU.", "r²SCAN single point with band energies (10 atoms, 4×4×4 k-mesh, bands at 29 k-points): 5 s on 4 vCPUs (AMD EPYC 9R45).", "r²SCAN+SOC single point with band energies (10 atoms, 50 k-points, bands at 9 k-points): 20 s on 4 vCPUs (Intel Xeon Platinum 8488C).", "Together these used 4.1 vCPU-minutes and 3 s of an H100."]}}